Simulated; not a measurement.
{"film": "amorphous In–Ga–Zn oxide (In:Ga:Zn = 10:1:1)", "defect": "one added H", "method": "Plane-wave PAW DFT in VASP 6.6.1, with the potentials In_d, Ga_d_GW, Zn, O and H, at 450 eV, in a periodic amorphous cell of about 72 metal atoms, made self-consistent at the one k-point (¼, ¼, ¼). Each run begins with a rough one in PBEsol, which in a charged cell gives a BRMIX warning, as it starts from neutral atoms. Every run is a single point at a structure that r²SCAN relaxed in our DFT code, in a cell that a learned potential had quenched. A defect's structure is a minimum from a search about one site. It needn't be the lowest there, nor its charge the stable one. The cell has one defect for about 100 O, and a uniform background cancels any charge. Its O are matched to the perfect film's by the least movement, which also names any vacant site, and a distance from the defect is from the nearest of that site and its H. r²SCAN and LAK are meta-GGAs, and HSE06 is a screened hybrid. A shift is a core electron's binding energy, as XPS sees it, less its element's mean in the perfect cell. An initial-state shift has no hole, and is that of the depth of r²SCAN's 1s level, for the metals too. A shift with the hole comes from the cost in total energy of taking an electron from one atom's O 1s, In 3d, Ga 2p or Zn 2p shell and out of the cell, while the valence electrons relax, without spin, and the atoms and the other core electrons are held. That cost less the 1s level's depth is set against its mean over eight O, or two atoms of that metal, drawn at random from the perfect cell, and the difference is added to the initial-state shift. A defect's cell is aligned with the perfect one on the levels of the half of the atoms that lie furthest from the defect. The atoms described are any hydroxyl's O, the nearest metal to any H on metal and, where electrons are trapped, the nearby metal or pair of metals whose spheres gain most s electrons in r²SCAN. Beside an H, those must also match the metals that hold the electrons in our DFT code. If that leaves no O or no metal, the most changed one is added, which is that within 4 Å whose 1s level the defect moves most, up or down. In, Ga and Zn count as bonded to O within 2.65, 2.35 and 2.5 Å, and to H within 2.45, 2.2 and 2.25, and H to O within 1.3.", "film's_making": "The film is modelled by 7 cubic, periodic and stoichiometric cells of 177 atoms, with no surface and no hydrogen of their own. A learned potential cooled each from a melt, at 30 K/ps from 1,900 to 700 K, at no pressure. Most compositions were cooled more slowly, but those like this one then tend to crystallise. 1 more of this film's cells was dropped for beginning to crystallise. r²SCAN relaxed the cells to zero pressure, though a cube keeps a shear stress of about 1 GPa, and aged them: it put a vacancy (neutral, and +2) or a proton at each O, or a hydride beside each metal atom, relaxed, undid that and relaxed again, and kept any form that was over 0.04 eV lower with no O–O or metal–metal bond. A wider search can still find lower ones. A sputtered or ALD film isn't made so, and its structure may differ.", "known_errors": "An initial-state shift can have the wrong sign beside a defect: in our first 450 or so defects, r²SCAN's hole added 0.4 to 1.0 eV at a hydroxyl, and took 0.3 to 1.0 eV from a metal with trapped electrons, 0.2 ± 0.1 from a hydride's metal and 0.1 ± 0.2 from an O beside a vacancy. Beside a charged defect that was alone, with no free carriers, the shifts would be roughly 0.2 eV higher for each positive charge and lower for each negative one, which can be 100% of them, and that isn't added. The few drawn atoms leave the zero of the shifts with a hole unsure by about 0.04 eV, or 8% of a shift of 0.5 eV. In five defects' cells, a cutoff of 600 eV or four k-points moved r²SCAN's shifts by at most 0.01 eV, or 2% of their mean size. Between gases, such shifts were within about 5% of those of PySCF with all electrons, though each metal had only two or three gases. No larger cell was tried, and no second code has repeated a film.", "lab_check": "Against hydroxyls' measured O 1s shifts in eight crystalline hydroxides and oxyhydroxides, r²SCAN's were 14% (0.16 eV) off on average, mostly too small, which passes our bar of 25%. LAK's and HSE06's were 12% off. In amorphous InGaZnO₄, ZnGa₂O₄ and ZnAl₂O₄, seven separations of O 1s from a metal's line, less the same in that metal's own oxide, were 92% (0.23 eV) off in r²SCAN, which misses that bar, though the sources themselves scatter by 0.1 to 0.3 eV. The shifts of metal–metal bonds in GaSe and InSe had the right sign and were 33% too small, but are too few for a test. No shift at a vacancy or a hydride was checked.", "series": "XPS shifts: added H atoms in amorphous In–Ga–Zn oxide (In:Ga:Zn = 10:1:1)", "cell": {"name": "cell 5, site 176", "atoms_with_no_defect": "In60 Ga6 Zn6 O105", "side_Å": 13.35, "film's_density_g/cm³": 6.57}, "charge": "+1", "hydrogen_is": "a hydroxyl", "atoms_within_4_Å_of_the_defect_or_described_below,_by_their_numbers_in_this_cell,_xyz_in_Å": "H 177: 0.00 0.00 0.00; O 90: 0.16 0.08 -0.96; O 176: -0.05 -0.75 1.83; In 8: 0.01 -1.82 -1.92; Ga 63: 1.29 -1.94 1.30; In 46: 0.46 2.22 -1.41; O 143: -0.21 2.92 0.52; O 132: 2.50 -0.53 1.52; O 133: 0.79 -2.91 -0.14; In 55: 1.19 0.62 3.04; O 94: -2.68 0.84 1.81; In 56: -1.99 -1.00 2.54; O 106: -2.92 1.37 -1.12; O 89: 2.55 2.31 -0.80; Zn 69: -2.29 0.53 -2.80; In 40: -1.63 2.57 2.03; In 24: -3.76 0.08 0.20; O 87: -0.92 1.82 -3.18; O 112: 2.21 2.20 2.16; O 86: -1.52 -1.27 -3.28; In 20: 3.52 1.28 0.83; O 155: 1.84 -2.41 -2.58", "about_this_form": ["The film doesn't go back once this defect is undone, so its changes include a lasting rearrangement."], "atoms": [{"line": "O 1s of atom 90", "is": "a hydroxyl's O", "neighbours_(and_how_many_O_each_metal_has)": "In at 2.14 Å (5 O), In at 2.20 Å (6 O); H at 0.977 Å", "from_the_defect_Å": 0.98, "in_the_perfect_film": "Ga at 1.89 Å (4 O), In at 2.13 Å (5 O), In at 2.19 Å (6 O)", "moved_from_there_Å": 0.41, "initial-state_shift_in_r²SCAN_eV": 0.71, "of_which_the_change_from_the_perfect_film_eV": 0.66, "shift_with_the_hole_eV": {"r²SCAN": 1.53, "LAK": 1.68, "HSE06": 1.55}}, {"line": "Ga 2p of atom 63", "is": "the most changed metal within 4 Å", "neighbours": "O at 1.80, 1.87, 1.87 and 1.88 Å; nearest metal In at 3.09 Å", "from_the_defect_Å": 2.67, "in_the_perfect_film": "O at 1.84, 1.85, 1.85 and 1.89 Å; nearest metal In at 2.91 Å", "moved_from_there_Å": 1.15, "initial-state_shift_in_r²SCAN_eV": 0.4, "of_which_the_change_from_the_perfect_film_eV": 0.36, "shift_with_the_hole_eV": {"r²SCAN": 0.37, "LAK": 0.37, "HSE06": 0.4}}], "other_atoms_within_4_Å": {"columns": "the atom (and its neighbours), its distance from the defect in Å, its initial-state shift in r²SCAN, and the change in that from the perfect film, in eV", "rows": ["O 176 (In2Ga) 1.98 0.39 0.28", "In 8 (5 O) 2.64 0.21 0.15", "In 46 (6 O) 2.67 0.05 -0.06", "O 143 (In3Zn) 2.98 -0.28 -0.03", "O 132 (In3Ga) 2.98 0.39 0.11", "O 133 (In3Ga) 3.02 0.56 0.42", "In 55 (6 O) 3.32 0.17 0.12", "O 94 (In3) 3.34 -0.18 -0.02", "In 56 (5 O) 3.38 -0.11 0.02", "O 106 (In2Zn) 3.41 -0.35 -0.10", "O 89 (In4) 3.53 -0.56 -0.01", "Zn 69 (4 O) 3.66 -0.18 -0.12", "In 40 (5 O) 3.66 0.03 -0.02", "In 24 (5 O) 3.77 -0.14 -0.06", "O 87 (InZn3) 3.78 -0.19 -0.08", "O 112 (In2Zn) 3.79 -0.65 0.01", "O 86 (In3Zn) 3.83 0.15 -0.05", "In 20 (6 O) 3.84 -0.36 0.05", "O 155 (In3) 3.98 -0.37 0.10"]}, "initial-state_shifts_in_r²SCAN_of_the_cell's_104_O_other_than_a_hydroxyl's": {"mean_change_from_the_perfect_film_of_the_11_within_4_Å_eV": 0.06, "greatest_eV": {"here": 0.65, "at_the_same_sites_in_the_perfect_film": 0.67}, "number_over_+0.8_eV": {"here": 0, "at_the_same_sites_in_the_perfect_film": 0}}, "rough_addition_to_the_shifts_beside_the_defect_if_it_were_alone,_with_no_background_or_free_carriers,_as_a_point_charge_in_the_film's_calculated_static_permittivity_eV": 0.17, "mean_seconds_for_one_hole_on_16_vCPUs,_with_the_last_two_starting_from_r²SCAN's_orbitals": {"the start in PBEsol": 334, "r²SCAN": 461, "LAK": 522, "HSE06": 3067}, "run_times": ["r²SCAN ground state, with core levels and field gradients, in VASP, 2 runs (177 to 178 atoms): 817 to 831 s each on 16 vCPUs (AMD EPYC).", "single points with a core hole in r²SCAN, then LAK, then HSE06, in VASP, 2 runs (178 atoms): 4,073 to 4,701 s each on 16 vCPUs (AMD EPYC, Intel Xeon).", "LAK ground state, with core levels and field gradients, in VASP (178 atoms): 780 s on 16 vCPUs (Intel Xeon).", "HSE06 ground state, with core levels and field gradients, in VASP (178 atoms): 4,001 s on 16 vCPUs (AMD EPYC)."]}